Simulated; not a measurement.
{"formula": "CePt", "space_group": "Cmcm", "property": "relaxed structure and ground state", "method": {"name": "vdW-DF3-opt2", "program": "VASP 6.6.1", "in_general": "The crystal is relaxed with density functional theory in VASP, a plane-wave PAW code, using vdW-DF3-opt2, a nonlocal van der Waals functional, with spin. DFT starts from a learned potential's guess (PET-MAD or PET-OMat) where that lies near the starting structure, and from the starting structure too where the guess goes far. A few collinear magnetic orders are tried wherever a moment survives, and the relaxation keeps the starting symmetry unless such an order lowers it. All this is at 0 K, for perfectly ordered crystals, without zero-point energy, spin–orbit coupling or a Hubbard U. VASP gives the energies, forces and stresses, and our own optimiser moves the atoms and the cell, with the stress corrected for the finite cutoff.", "caveats": ["A partly filled f shell can have several states, which VASP didn't search, so this one may not be the lowest. We haven't tested this functional against measurements on such crystals."]}, "notes": ["Ce's 4f electrons are in the valence. Functionals often place such levels poorly, and we haven't tested vdW-DF3-opt2 on them.", "A partly filled f shell can have several states, which VASP didn't search, so this one may not be the lowest. We haven't tested this functional against measurements on such crystals."], "caution": "Some of these results are doubtful; see the notes after them.", "values": {"volume_Å3_per_atom": 23.13, "density_g_per_cm3": 12.03, "formation_energy_eV_per_atom": -1.049, "band_gap_eV": 0.0, "magnetic_order": "ferromagnetic", "net_spin_moment_μB_per_formula_unit": 0.61, "largest_atomic_spin_moment_μB": 0.55}, "structure": {"cell": {"a": 3.827, "b": 11.029, "c": 4.383}, "sites": [["Ce", "4c", 0, 0.1364, 0.25], ["Pt", "4c", 0, 0.4049, 0.25]], "relaxed_in": "vdW-DF3-opt2", "starting_structure": "a measured one from the Crystallography Open Database", "before_relaxation": {"space_group": "Cmcm", "cell": {"a": 3.884, "b": 10.845, "c": 4.516}, "sites": [["Ce", "4c", 0, 0.1362, 0.25], ["Pt", "4c", 0, 0.414, 0.25]]}}, "measured": ["Measured at an unlisted temperature: a = 3.884 Å, b = 10.845 Å and c = 4.516 Å (Blanco et al., Journal of Magnetism and Magnetic Materials 108, 51, 1992; COD 1539783). The relaxed volume is 2.8% smaller. In the measured cell, the relaxed fractional coordinates put every atom within 0.10 Å of its measured place."], "notes_on_the_results": {"notes": ["Relaxed CePt: space group Cmcm, 4 atoms in the primitive cell, 23.13 Å³ per atom, 12.03 g/cm³", "Neighbours: Ce has 7 Pt (4 at 2.94, 1 at 2.96 and 2 at 3.19 Å) and 8 Ce (2 at 3.72, 2 at 3.83 and 4 at 3.84 Å). Pt has 7 Ce (4 at 2.94, 1 at 2.96 and 2 at 3.19 Å) and 2 Pt at 3.03 Å.", "Formation energy: −1.049 eV per atom, from fcc Ce (space group Fm-3m) and fcc Pt (space group Fm-3m).", "Magnetism: undecided, since the lowest states are too close to rank with confidence. One has opposed spins and no net moment, and the results here are for another, which is ferromagnetic, with a net moment of 0.61 μB per formula unit (μ₀M = 0.154 T). The moments within atomic spheres, whose radii are about 0.4 of each atom's shortest bond and so grow with it, are Ce 0.55 μB.", "This is the lowest state found from 11 collinear starts. On the structure relaxed from parallel spins, rougher runs with fewer k-points give the states these energies in meV per Ce, by the share of Ce–Ce pairs that are opposed: parallel, 0; all at 3.72 Å and half at 5.83 Å, +4.8; half at 3.72 Å and all at 5.83 Å (0.4 μB on Ce), +5.7; 3/4 at 3.72 Å and 5/8 at 5.83 Å, +7.3. With the full k-points, and relaxed only where that promised a gain, the best other state lies 3.1 meV per Ce higher. The list leaves out further states, from +7.3 up.", "Band gap (vdW-DF3-opt2): none, so it is a metal. The density of states at the Fermi level, averaged over about 0.1 eV, is 2.78 per eV per atom. Its spin polarisation is 61%, in favour of the majority spin."]}, "run_times": {"this_calculation": ["VASP, vdW-DF3-opt2 single point, 22 runs: from 26 s (4 atoms, 240 k-points, light settings) to 22 min (8 atoms, 768 k-points, spin-polarised) on 16 vCPUs, summing to 75 min.", "VASP, vdW-DF3-opt2 single point, 2 runs (16 atoms, spin-polarised): 6.9 min (72 k-points, light settings) and 2.5 h (384 k-points) on 32 vCPUs (Intel Xeon).", "The learned potential PET-OMat, finite-difference Hessian to precondition DFT's relaxation, 4 runs (4 atoms): 11 to 13 s each on 4 vCPUs (AMD EPYC), summing to 48 s.", "VASP, vdW-DF3-opt2 relaxation, 5 runs (4 atoms): from 1.7 min (200 k-points, 4 steps) to 16 min (1,536 k-points, spin-polarised, 3 steps) on 16 vCPUs, summing to 48 min.", "VASP, vdW-DF3-opt2 single point with band energies (4 atoms, 1,536 k-points, bands at 204 k-points, spin-polarised): 7.8 min on 16 vCPUs (AMD EPYC).", "Together these used 118 vCPU-hours."]}}